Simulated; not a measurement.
{"formula": "Tl3Sm3NpS8", "space_group": "R-3m", "property": "refractive index and optical absorption", "method": {"name": "r²SCAN+rVV10 by independent particles, moved to HSE06's gap, without excitons, local fields, phonons or spin–orbit coupling", "program": "our DFT code", "known_error": "We have no test on magnets or with 4f electrons held in the core, and in our tests on 54 other crystals with direct gaps over 1.2 eV, it missed the refractive index measured below the gap by 3% on average."}, "notes": ["Spin–orbit coupling, which is left out, splits a partly filled f shell, and may change the gap and this spectrum markedly.", "The onsets share the error of HSE06's gap. We have no test on such magnets, and in our tests on four magnetic dioxides of actinides HSE06 missed the measured gap by 0.3 eV on average.", "The remaining notes are on the crystal's structure and ground state.", "Sm is calculated as trivalent, with its 4f electrons held in the core, so their moment and levels are left out. Its PAW file is pslibrary's, regenerated with an added f projector that was set by agreement with VASP.", "Sm's empty 4f level may really lie below the conduction band, and narrow the gap.", "A partly filled 5f shell has several states in r²SCAN, and a calculation can end in one that is up to 0.1 eV per atom above the lowest, with another gap and another ranking of the magnetic orders.", "The ground state's moments on neptunium are the spins alone, without the orbital moments that spin–orbit coupling brings. The real moments on neptunium, and their order, may be quite different, or they may vanish.", "r²SCAN puts the filled 5f levels of neptunium too high and the empty ones too low, so the real gap may be much wider than r²SCAN's.", "The ground state's values with spin–orbit coupling are our DFT code's without it, plus the changes that VASP finds in r²SCAN, since our DFT code can't add it with our PAW files that hold 4f electrons in the core.", "r²SCAN+rVV10 can choose the wrong magnetic order, or give one to a crystal that really has none."], "caution": "Some of these results are doubtful; see the notes after them.", "values": {"refractive_index_at_long_wavelengths": 2.46, "electronic_permittivity": 6.03, "refractive_index_at_589_nm": 2.63, "refractive_index_at_589_nm_by_polarisation": {"across c": 2.65, "along c": 2.6}, "birefringence_at_long_wavelengths": 0.023, "birefringence_at_589_nm": 0.049, "abbe_number": null, "onset_of_direct_absorption_at_1_per_μm_eV": 2.41, "onset_above_band_gap_eV": 0.62, "onset_of_direct_absorption_at_10_per_μm_eV": 3.35, "direct_absorption_at_589_nm_per_μm": 0.015, "efficiency_of_an_ideal_solar_cell_0.5_μm_thick_by_direct_absorption_percent": 8.3}, "structure": {"cell": {"a": 8.125, "c": 22.36}, "sites": [["Tl", "9d", 0.5, 0, 0.5], ["Sm", "9e", 0.5, 0, 0], ["Np", "3a", 0, 0, 0], ["S", "6c", 0, 0, 0.2655], ["S", "18h", 0.1612, 0.8388, 0.0662]], "relaxed_in": "r²SCAN+rVV10", "starting_structure": "a calculated one from the Alexandria database"}, "ground_state": {"method": "r²SCAN+rVV10", "program": "our DFT code", "energy_above_hull_meV_per_atom": 31, "magnetic_order_without_4f_moments": "antiferromagnetic", "kind_of_order_is_decided_in_this_method": false}, "notes_on_the_results": {"notes": ["Every transition is moved up by 0.73 eV, which makes the least direct gap 1.91 eV, as in HSE06. The band gap in HSE06 is 1.78 eV, and without phonons nothing is absorbed between the two.", "The transition across r²SCAN+rVV10's least direct gap is forbidden or nearly so: its Kane energy 2|p|²/m is under 0.01 eV. The first transition at that point whose mean Kane energy is 1 eV or more lies 1.28 eV higher.", "Direct absorption that is under 1 per μm, but can still matter in a thick piece, begins at the least direct gap of 1.91 eV.", "Some polarisation reaches 1 per μm at 2.32 eV, but from 2.52 to 2.69 eV none does, and only at 2.82 eV do they all. By axis, it is first reached at 2.35 eV across c and 2.82 eV along c. In between, the strongest absorption falls back to 0.63 per μm, at 2.60 eV.", "Up to 9 eV, the mean ε₂, smoothed by 0.1 eV, has a peak of 12 at 5.7 eV.", "Light of 589 nm lies above the direct gap, so the index there is the real part of a complex one, which we haven't tested and which can change fast with the wavelength. The mean index rises by 0.1371 from 656 to 486 nm, for an Abbe number of 11.9, which doesn't count, since the crystal absorbs at or near those wavelengths.", "Sunlight (AM1.5G) offers 20.1 mA/cm² above the band gap of 1.78 eV, of which a film 500 nm thick on a mirror, with no reflection at its front, absorbs 6.2 by direct transitions. With only the radiative loss of a perfect absorber with that gap, a film's efficiency would be 8.3%.", "In a magnet one shift for all transitions is crude, and those within an ion's own shell, which colour many such crystals, are missing. With Tl and Np, spin–orbit coupling could lower the edge by anything from almost nothing to about 1.2 eV, and no value from this spectrum is corrected for that. If p, d or f levels of Tl and Np form a band edge, spin–orbit coupling mixes them, which can brighten a weak or forbidden transition, though not one that parity forbids, and can shrink the spread between polarisations. The 4f electrons of Sm are held in the core, so every transition from or to them is missing, and the real crystal can absorb light below these onsets. r²SCAN+rVV10 misplaces the f levels of Np, so the transitions from or to them are unreliable.", "The order of its spins splits polarisations that the given structure makes alike, so the spread of the onsets is unsure, and the birefringence may owe something to that order.", "Spin–orbit coupling, which is left out, may take much of so narrow a gap or invert it, which would make this spectrum's edge false.", "A weaker band lies below the main absorption, and the onset at 1 per μm may be either's.", "The remaining notes are on the crystal's structure and ground state.", "The magnetic order is undecided, since the states that were compared may fill their orbitals differently."]}, "run_times": {"this_property": ["Our DFT code, HSE06 single point with band energies, 2 runs (30 atoms, 8 k-points, bands at 5 k-points, spin-polarised): 7.8 to 8.0 min each on 32 vCPUs (AMD EPYC).", "Our DFT code, PBEsol+U single point, 2 runs (30 atoms, 4 k-points, spin-polarised): 15 s to 3.1 min each on 4 vCPUs (AMD EPYC).", "Our DFT code, PBEsol+U search for the lowest filling of the orbitals (30 atoms, 4 k-points, spin-polarised, light settings): 74 s on 4 vCPUs (AMD EPYC).", "Our DFT code, r²SCAN+rVV10 single point with independent-particle optics, 2 runs (30 atoms, 60 k-points, spin-polarised): 5.8 min (1 k-point for the optics, 101 empty bands) and 67 min (204 empty bands, k·p interpolation between the k-points) on 16 vCPUs (Intel Xeon).", "Together these used 28 vCPU-hours."]}}